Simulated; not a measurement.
{"formula": "C2H2AgClN2S2", "space_group": "P2_12_12_1", "property": "band gap", "method": {"name": "HSE06, without phonons or spin–orbit coupling, but for the values that name the coupling", "program": "dft", "known_error": "In our tests on 80 compounds of Cu or Ag, HSE06 missed the measured gap by 0.35 eV on average, and was usually too narrow."}, "notes": ["HSE06's band edges were sought on its k-mesh, at points where the ground state's bands lie at or near their edges, and where its own levels pointed to a narrower gap. So a place that symmetry doesn't fix is usually taken from those bands, and is only rough.", "Coordinates of k are in the reciprocal axes of the conventional cell."], "values": {"band_gap_eV": 3.51, "gap_type": "indirect", "valence_top_at": "zone-boundary point k = (0, 0, 0.5)", "conduction_bottom_at": "zone-boundary point k = (0.5, 0, 0)", "least_direct_gap_eV": 3.78, "least_direct_gap_at": "near k = (0.17, 0, 0)", "band_gap_with_spin_orbit_eV": 3.49}, "structure": {"cell": {"a": 3.854, "b": 8.415, "c": 18.493}, "sites": [["Ag", "4a", 0.035, 0.0306, 0.1881], ["C", "4a", 0.0315, 0.0264, 0.9415], ["C", "4a", 0.2266, 0.3537, 0.6482], ["N", "4a", 0.0465, 0.8799, 0.962], ["N", "4a", 0.099, 0.2855, 0.5887], ["H", "4a", 0.1313, 0.1227, 0.974], ["H", "4a", 0.0963, 0.1645, 0.58], ["S", "4a", 0.0775, 0.74, 0.2181], ["S", "4a", 0.1583, 0.5565, 0.6422], ["Cl", "4a", 0.0245, 0.4129, 0.9048]], "relaxed_in": "r²SCAN+rVV10", "starting_structure": "a measured one from the Crystallography Open Database"}, "ground_state": {"method": "r²SCAN+rVV10", "program": "dft", "energy_above_hull_meV_per_atom": 237, "band_gap_eV": 2.63, "magnetic_order": "none"}, "notes_on_the_results": {"notes": ["The gap with spin–orbit coupling is HSE06's, less the 0.02 eV that the coupling takes from the gap in r²SCAN on this structure."]}, "run_times": {"this_property": ["HSE06 single point with band energies (40 atoms, 24 k-points, bands at 5 k-points): 49 s on 32 vCPUs (AMD EPYC).", "r²SCAN single point (40 atoms, 16 k-points): 20 s on 4 vCPUs (AMD EPYC).", "r²SCAN single point (40 atoms, 60 k-points): 20 s on 16 vCPUs (AMD EPYC).", "r²SCAN single point with band energies, 2 runs (40 atoms, 16 k-points): 11 s (bands at 16 k-points) and 16 s (bands at 30 k-points) on 16 vCPUs (AMD EPYC).", "r²SCAN+SOC single point with band energies (40 atoms, 16 k-points, with a search for the band edges over many further k-points): 2.6 min on 16 vCPUs (AMD EPYC).", "Together these used 82 vCPU-minutes.", "Of these, the runs added for a study of the band edges with spin–orbit coupling (methods run: r²SCAN, r²SCAN+SOC) used 56 vCPU-minutes.", "A calculation may also rest on runs that weren't added for it."]}}